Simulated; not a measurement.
{"formula": "LaYAgAl", "space_group": "F-43m", "property": "orbital make-up of the electronic states", "method": {"name": "r²SCAN, with Löwdin's projections of the states", "program": "our DFT code", "known_error": "In our tests on 61 crystals, our DFT code and VASP agreed within 0.05 eV on a centre and 1 point on a share nine times in ten, but another choice of orbitals often changes a share by 10 to 60% of itself, and typically moves a centre by 0.1 eV, or by 0.3 for an early metal's d and 0.7 for a metal's p."}, "notes": ["Our DFT code projects the states on free atoms' orbitals, made orthogonal by Löwdin's method, and our own script averages over energy, so counts and shares are approximate.", "A shell's centre is the mean energy of the middle 80% of its filled states, over all its element's atoms, and its marks are the means around their 10% and 90% points. Its count includes its share of the bonds, so a formally empty shell has one too.", "Energies are from the Fermi level, and states are counted down to −12 eV, or −17 for La 5d, Y 4d and Al 3p. A shell may have gaps between its marks, so its centre is a mean and needn't be a level. Weight in a distant band can pull a mark far out, and the centre too.", "Densities of states are of both spins, and are converged to about 5%, except beside narrow peaks and in dips. Those at the Fermi level are averaged over about 0.1 eV, so beside a steep edge they take in its tail.", "The rest of the states lies in shells that aren't named, such as most elements' outer s, or in no orbital, as between the atoms. Most metals' empty p shells aren't projected on, so their neighbours' counts and shares take in part of that weight.", "The d shells of La and Y are wide enough to take in part of the neighbours' states, so their weight in the filled states and at the Fermi level can be too high.", "The f shell of La is empty in the free atom, so its count is mixed in from other states, and its weight in the filled states and at the Fermi level depends much on the projection."], "structure": {"cell": {"a": 7.494}, "sites": [["La", "4a", 0, 0, 0], ["Y", "4b", 0.5, 0.5, 0.5], ["Ag", "4c", 0.25, 0.25, 0.25], ["Al", "4d", 0.75, 0.75, 0.75]], "relaxed_in": "r²SCAN", "starting_structure": "a calculated one from the Alexandria database"}, "values": {"filled_shells": {"La 5d": {"electrons_per_atom": 2.4, "centre_eV": -1.97, "lower_mark_eV": -4.9, "upper_mark_eV": -0.4}, "La 4f": {"electrons_per_atom": 0.1, "centre_eV": -1.3, "lower_mark_eV": -4.7, "upper_mark_eV": -0.2}, "Y 4d": {"electrons_per_atom": 1.8, "centre_eV": -1.82, "lower_mark_eV": -4.7, "upper_mark_eV": -0.3}, "Ag 4d": {"electrons_per_atom": 9.7, "centre_eV": -5.03, "lower_mark_eV": -5.3, "upper_mark_eV": -4.7}, "Al 3p": {"electrons_per_atom": 2.4, "centre_eV": -1.42, "lower_mark_eV": -3.6, "upper_mark_eV": -0.4}}, "states_at_the_fermi_level_per_eV_per_atom": 0.82, "mean_states_per_eV_per_atom_in_ranges_from_the_fermi_level": {"−1.5 to 0 eV": 0.71, "−0.3 to 0 eV": 0.49, "0 to 0.3 eV": 1.05, "0 to 1.5 eV": 0.95}, "shares_at_the_fermi_level_percent": {"La 5d": 40, "Y 4d": 39, "Al 3p": 7, "Ag 4d": 4, "La 4f": 2, "the rest": 7}, "states_at_the_fermi_level_per_eV_per_atom_of_its_element": {"La 5d": 1.31, "La 4f": 0.078, "Y 4d": 1.28, "Ag 4d": 0.13, "Al 3p": 0.24}}, "ground_state": {"method": "r²SCAN", "program": "our DFT code", "energy_above_hull_meV_per_atom": 64, "magnetic_order": "none"}, "notes_on_the_results": {"notes": ["Within 1.5 eV of the Fermi level the density of states, per eV and atom and averaged over about 0.1 eV, is highest (1.92) at +1.05 eV. It stays above half of that from +0.88 to +1.23 eV. Within 1.5 eV of the Fermi level it is lowest (0.34) at +0.70 eV."]}, "run_times": {"this_property": ["Our DFT code, r²SCAN single point with density of states (4 atoms, 8×8×8 k-mesh, 15×15×15 k-mesh for the density of states): 40 s on 4 vCPUs (Intel Xeon)."]}}